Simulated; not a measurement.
{"formula": "ZrMn6Sn4Ge2", "space_group": "P6/mmm", "property": "magnetic ground state among collinear orders", "method": {"name": "r²SCAN", "program": "dft", "known_error": "On metals of V to Ni other than oxides and halides in our tests, it told rightly whether a magnet has a net moment or is an antiferromagnet in 82 of 96, made strong magnets' net moments 14% too large on average, and gave moments to 13 of 22 that have no magnetic order. Its competing phases and elements may have used any of our builds. Put on one zero, their energies agreed within 0.13 meV per atom in nine of ten, but about one magnetic run in fifty ended in another state."}, "notes": ["The moments are spins alone, and a site's is that within a sphere whose radius is about 0.4 of its atom's shortest bond.", "A label such as Sn1 counts that element's sites, in the structure's order.", "The values with spin–orbit coupling rest on a further run, with no atom moved and the spins started along c. All the others leave it out.", "r²SCAN puts grey tin, the reference for Sn, about 0.1 eV per atom too far below white tin, the metal (against the real difference in Mehl et al., arXiv:2010.07168). So a metal's formation energy can be about 0.1 eV too high for each Sn atom, as our fit to measured intermetallics also finds, with a wide scatter. That changes its energy above the hull only where elemental Sn is a competing phase.", "Plain r²SCAN's moments in the antiferromagnetic metals that we tested were about right where the measured ones are large, but 1 to 2 μB too high where those are about 2 μB or less. Plain r²SCAN also gives moments, small or large, to many metals that have no magnetic order.", "r²SCAN's large moments on Mn made several metals' volumes over 5% too large in our tests."], "caution": "Some of these results are doubtful; see the notes after them.", "values": {"magnetic_order": "antiferromagnetic", "kind_of_order_is_decided_in_this_method": true, "net_moment_μB_per_formula_unit": 0.0, "site_moments_μB": {"Mn": [3.32, -3.32], "Sn1": [0.11, -0.11], "Sn2": [0.14, -0.14]}, "with_spin_orbit": {"sizes_of_spin_moments_μB": {"Mn": 3.3}}, "without_it_on_the_same_k_points": {"sizes_of_spin_moments_μB": {"Mn": 3.3}}, "list_of_orders": [{"order": "the ground state's order (spins opposed in none of the Mn–Mn pairs at 2.72 Å, all at 4.01 Å and none at 4.76 Å)", "energy_meV_per_magnetic_atom": -31}, {"order": "spins opposed in none of the Mn–Mn pairs at 2.72 Å, all at 4.01 Å and all at 4.76 Å", "energy_meV_per_magnetic_atom": -4.2}, {"order": "parallel spins", "energy_meV_per_magnetic_atom": 0}, {"order": "spins opposed in none of the Mn–Mn pairs at 2.72 Å, none at 4.01 Å and all at 4.76 Å", "energy_meV_per_magnetic_atom": 27}]}, "structure": {"cell": {"a": 5.432, "c": 8.771}, "sites": [["Zr", "1a", 0, 0, 0], ["Mn", "6i", 0.5, 0, 0.2287], ["Sn", "2d", "1/3", "2/3", 0.5], ["Sn", "2e", 0, 0, 0.3309], ["Ge", "2c", "1/3", "2/3", 0]], "relaxed_in": "r²SCAN", "starting_structure": "a guess, made by putting other elements into another crystal's structure, and relaxing or resizing it with learned potentials"}, "ground_state": {"method": "r²SCAN", "program": "dft", "energy_above_hull_meV_per_atom": 34}, "notes_on_the_results": {"notes": ["By their coarse meshes of k-points, the list's energies can be several meV off.", "Spins are parallel out to 2.72 Å, and opposed in all of the Mn–Mn pairs at 4.01 Å and in none at 4.70 Å. The spins form (001) layers 4.0 to 4.8 Å apart, two up and two down.", "This is the lowest state found from 27 collinear starts. The list's distances and energies, per Mn, are from rougher runs with fewer k-points, on one structure close to the final one. With the two compared states relaxed and with the full k-points, this state lies 28 meV per Mn below parallel spins. The list leaves out further states, from +71 up.", "Parallel spins gain 5.2 meV per Mn when they are relaxed from the opposed order's symmetrised structure and larger moments. The comparison of the orders is with that state."]}}